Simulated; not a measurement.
{"material": "Fm-3m ErSb(100) on I4/mmm WSi₂(001)", "family": "joints between two conductors", "design": {"substrate": "WSi2", "film": "ErSb", "fit": 1}, "method": "One abrupt interface between two stoichiometric slabs in vacuum, at 0 K, with the film strained to the substrate. Indices are on the axes of each space group's standard setting. Each crystal was relaxed beforehand in r²SCAN+rVV10 in VASP. The learned potential PET-MAD ranked its faces and endings, and with D3 chose the arrangement, and but for magnetic metals and some other magnets set the film's thinning and inner displacements and each slab's far face, which DFT holds as they are. r²SCAN+rVV10 in our DFT code (PAW, 480 eV, dipole correction) relaxed up to 6 Å on each side of the interface, and the same atoms of each slab alone, for up to three pairs of endings. The values are those of the pair with the highest work of separation less the cost of its two cuts, which is the potential's less what the bare slabs gain in DFT.", "check_against_measurements": {"summary": "The works were compared with published values for 30 pairs. The 6 pairs of solid elements, whose values rest on estimated surface energies, were 0.27 J/m² off (root mean square), but the 24 of a metal on a carbide, nitride or boride, mostly measured as liquid drops and then raised by 28% (the median by which the solid metals' calculated surface energies exceed their liquids' measured surface tensions), were 1.3 J/m² too high on average, and their differences hardly beat predicting none (1.15 against 1.26 J/m²). The work functions of 41 faces, nearly all of elements, were 0.31 eV off, and 0.11 eV too low on average. Works between other compounds, and the distance, are unchecked. About a fifth of the library was added after this comparison: most of its magnets, ordered alloys and semimetals, every crystal of over 24 atoms, and those with Pr, Nd or a noble gas.", "properties": {"work of separation": {"bar": "missed, with an error in a change of 1.18 J/m², against a bar of 0.45 and 1.44 for predicting no change", "least_change_taken_as_resolved": "1.45 J/m²"}, "contact potential": {"bar": "missed, with an error in a change of 0.41 eV, against a bar of 0.30 and 0.82 for predicting no change", "least_change_taken_as_resolved": "0.45 eV"}}}, "known_limit": "Where our DFT code holds a lanthanide's 4f shell in the core, it uses pslibrary's PAW files with an added f projector. That projector was set by agreement with VASP, so a repeat in VASP isn't wholly independent.", "warnings": ["The 4f electrons of Er are held in the core, as for a trivalent atom, by pslibrary's PAW files with an added f projector that was set by agreement with VASP.", "Nothing tests how far the two crystals would react in time, or whether this interface could be grown. Other faces, endings or oxygen contents can give very different values."], "caution": "Some of these results are doubtful; see the notes after them.", "substrate": {"formula": "WSi2", "space_group": "I4/mmm", "lattice_lengths_A": [3.204, 3.204, 7.795], "face": "(001)", "cells_in_the_ending": 1, "outer_planes_before_relaxing": "Si, W at 1.3 Å, Si at 2.6 Å", "on_the_relaxed_bare_face": "each element's outermost atom lies at a depth of 0.0 Å for Si and 1.2 Å for W", "bare_work_function_eV": 4.59}, "film": {"formula": "ErSb", "space_group": "Fm-3m", "lattice_lengths_A": [6.12, 6.12, 6.12], "face": "(100)", "cells_in_the_ending": 1, "outer_planes_before_relaxing": "ErSb, ErSb at 3.1 Å", "on_the_relaxed_bare_face": "each element's outermost atom lies at a depth of 0.0 Å for Sb and 0.3 Å for Er", "note": "The lattice lengths are the unstrained crystal's, and the bare levels the strained film's.", "bare_work_function_eV": 4.14}, "fit": "5 cells of ErSb(100) on 9 of WSi₂(001), with [031] along [100], in 92.4 Å² and 121 atoms; the film is strained by −0.7% and −0.7% in the plane and +0.4% along its normal", "values": {"work_of_separation_J_per_m2": 1.62, "shortest_distance_across_A": 2.66, "contact_potential_eV": -0.45}, "standard_errors": {}, "definitions": {"work_of_separation_J_per_m2": "The energy to part the interface into two relaxed slabs, with the film still strained.", "shortest_distance_across_A": "The shortest distance between an atom of the substrate and one of the film.", "contact_potential_eV": "The film's work function less the substrate's, on the bare faces that join."}, "search": ["the learned potential PET-MAD, with D3's dispersion, relaxed 32 placings, and has a work of separation of 1.43 J/m² for this one", "WSi₂ ends, before relaxing and in one cell of its face, in Si, W at 1.3 Å, Si at 2.6 Å", "ErSb ends, before relaxing and in one cell of its face, in ErSb, ErSb at 3.1 Å", "the potential has no spin, and was given Y in place of Er"], "other_endings": [], "bonding": "shortest distance across 2.66 Å (Sb–Si, the film's atom first); contacts within 1.17 times their covalent radii and 0.7 Å of both atoms' shortest: Sb–Si 4.3 per nm² at 2.66 Å, Er–Si 11.9 per nm² at 2.83–3.51 Å", "structure": {"cell_A": [[9.611, 0.0, 0.0], [0.0, 9.611, 0.0], [0.0, 0.0, 35.84]], "symbols": "Si W Si Si W Si Si W Si Si W Si Si W Si Si W Si Si W Si Si W Si Si W Si Si W Si Si W Si Si W Si Si W Si Si W Si Si W Si Si W Si Si W Si Si W Si Si W Si Si W Si Si W Si Si W Si Si W Si Si W Si Si W Si Si W Si Si W Si Er Sb Er Sb Er Sb Er Sb Er Sb Er Sb Er Sb Er Sb Er Sb Er Sb Er Sb Er Sb Er Sb Er Sb Er Sb Er Sb Er Sb Er Sb Er Sb Er Sb", "substrate_atoms": 81, "positions_from_the_learned_potential_A": [[1.61, 1.6, 6.78], [0.0, 9.61, 8.05], [1.61, 1.6, 9.3], [0.0, 9.61, 10.61], [1.6, 1.6, 11.9], [0.0, 9.61, 13.2], [1.58, 1.61, 14.49], [0.01, 9.6, 15.75], [1.57, 1.72, 17.04], [1.61, 4.8, 6.78], [0.0, 3.2, 8.05], [1.61, 4.8, 9.3], [0.0, 3.2, 10.61], [1.6, 4.81, 11.9], [0.0, 3.21, 13.19], [1.61, 4.82, 14.49], [0.0, 3.24, 15.79], [1.72, 4.84, 17.04], [1.61, 8.01, 6.78], [0.0, 6.41, 8.05], [1.61, 8.01, 9.3], [0.0, 6.41, 10.61], [1.6, 8.01, 11.9], [9.61, 6.41, 13.2], [1.61, 7.98, 14.5], [9.6, 6.4, 15.75], [1.61, 7.93, 17.05], [4.81, 1.6, 6.78], [3.21, 9.61, 8.05], [4.81, 1.6, 9.3], [3.2, 9.61, 10.61], [4.81, 1.6, 11.9], [3.2, 9.61, 13.19], [4.8, 1.58, 14.49], [3.17, 0.0, 15.79], [4.69, 1.56, 17.04], [4.81, 4.8, 6.78], [3.21, 3.2, 8.05], [4.81, 4.8, 9.3], [3.2, 3.2, 10.61], [4.81, 4.81, 11.9], [3.21, 3.2, 13.18], [4.83, 4.8, 14.49], [3.2, 3.2, 15.66], [4.84, 4.69, 17.04], [4.81, 8.01, 6.78], [3.21, 6.41, 8.05], [4.81, 8.01, 9.3], [3.2, 6.41, 10.61], [4.81, 8.01, 11.9], [3.21, 6.41, 13.19], [4.8, 8.03, 14.5], [3.24, 6.4, 15.79], [4.8, 8.08, 17.05], [8.01, 1.6, 6.78], [6.41, 9.61, 8.05], [8.01, 1.6, 9.3], [6.41, 9.61, 10.61], [8.01, 1.6, 11.9], [6.41, 9.61, 13.2], [8.03, 1.61, 14.5], [6.42, 0.01, 15.74], [8.09, 1.61, 17.05], [8.01, 4.8, 6.78], [6.41, 3.2, 8.05], [8.01, 4.8, 9.3], [6.41, 3.2, 10.61], [8.01, 4.81, 11.9], [6.41, 3.2, 13.19], [7.99, 4.8, 14.5], [6.4, 3.17, 15.79], [7.93, 4.8, 17.05], [8.01, 8.01, 6.78], [6.41, 6.41, 8.05], [8.01, 8.01, 9.3], [6.41, 6.41, 10.61], [8.01, 8.01, 11.9], [6.41, 6.41, 13.19], [8.01, 8.01, 14.51], [6.4, 6.42, 15.74], [8.01, 8.01, 17.08], [1.27, 7.06, 28.78], [2.23, 0.33, 29.06], [2.23, 0.33, 25.87], [1.27, 7.06, 25.78], [1.31, 7.08, 22.74], [2.21, 0.36, 22.69], [2.26, 0.34, 19.43], [1.23, 7.09, 19.63], [3.19, 3.22, 28.78], [4.15, 6.1, 29.06], [4.15, 6.1, 25.87], [3.19, 3.22, 25.78], [3.19, 3.22, 22.72], [4.18, 6.09, 22.68], [4.11, 6.08, 19.42], [3.19, 3.21, 19.65], [7.04, 5.14, 28.78], [8.0, 8.02, 29.06], [8.0, 8.02, 25.87], [7.04, 5.14, 25.78], [7.05, 5.1, 22.74], [8.0, 8.03, 22.89], [7.99, 8.02, 19.96], [7.07, 5.17, 19.63], [8.96, 1.29, 28.78], [0.31, 4.18, 29.06], [0.31, 4.18, 25.87], [8.96, 1.29, 25.78], [8.94, 1.34, 22.74], [0.33, 4.21, 22.69], [0.33, 4.13, 19.42], [8.92, 1.26, 19.63], [5.11, 8.98, 28.78], [6.08, 2.26, 29.06], [6.08, 2.25, 25.87], [5.12, 8.98, 25.78], [5.08, 8.97, 22.74], [6.06, 2.24, 22.69], [6.06, 2.29, 19.44], [5.14, 8.95, 19.63]], "relaxed_positions_A": [[1.61, 1.6, 6.78], [0.0, 9.61, 8.05], [1.61, 1.6, 9.3], [0.0, 9.61, 10.61], [1.6, 1.6, 11.9], [-0.01, 9.6, 13.2], [1.58, 1.63, 14.5], [0.01, 9.63, 15.76], [1.66, 1.85, 17.12], [1.61, 4.8, 6.78], [0.0, 3.2, 8.05], [1.61, 4.8, 9.3], [0.0, 3.2, 10.61], [1.6, 4.81, 11.9], [0.0, 3.22, 13.19], [1.63, 4.83, 14.5], [0.02, 3.29, 15.84], [1.85, 4.74, 17.12], [1.61, 8.01, 6.78], [0.0, 6.41, 8.05], [1.61, 8.01, 9.3], [0.0, 6.41, 10.61], [1.6, 8.01, 11.9], [9.6, 6.41, 13.2], [1.61, 7.97, 14.51], [9.63, 6.39, 15.76], [1.65, 7.91, 17.06], [4.81, 1.6, 6.78], [3.21, 9.61, 8.05], [4.81, 1.6, 9.3], [3.2, 9.61, 10.61], [4.81, 1.6, 11.9], [3.19, 9.61, 13.19], [4.78, 1.58, 14.5], [3.12, 0.02, 15.84], [4.55, 1.67, 17.12], [4.81, 4.8, 6.78], [3.21, 3.2, 8.05], [4.81, 4.8, 9.3], [3.2, 3.2, 10.61], [4.81, 4.81, 11.9], [3.2, 3.2, 13.15], [4.83, 4.78, 14.5], [3.2, 3.2, 15.62], [4.74, 4.56, 17.12], [4.81, 8.01, 6.78], [3.21, 6.41, 8.05], [4.81, 8.01, 9.3], [3.2, 6.41, 10.61], [4.81, 8.01, 11.9], [3.22, 6.4, 13.19], [4.8, 8.05, 14.51], [3.29, 6.39, 15.84], [4.75, 8.12, 17.06], [8.01, 1.6, 6.78], [6.41, 9.61, 8.05], [8.01, 1.6, 9.3], [6.41, 9.61, 10.61], [8.01, 1.6, 11.9], [6.42, 9.61, 13.2], [8.05, 1.61, 14.51], [6.39, 0.02, 15.77], [8.11, 1.66, 17.06], [8.01, 4.8, 6.78], [6.41, 3.2, 8.05], [8.01, 4.8, 9.3], [6.41, 3.2, 10.61], [8.01, 4.81, 11.9], [6.4, 3.19, 13.19], [7.97, 4.8, 14.51], [6.39, 3.12, 15.84], [7.9, 4.75, 17.06], [8.01, 8.01, 6.78], [6.41, 6.41, 8.05], [8.01, 8.01, 9.3], [6.41, 6.41, 10.61], [8.01, 8.01, 11.9], [6.41, 6.42, 13.2], [8.01, 8.01, 14.54], [6.39, 6.39, 15.77], [8.01, 8.01, 17.03], [1.27, 7.06, 28.63], [2.24, 0.33, 28.91], [2.24, 0.33, 25.72], [1.28, 7.06, 25.64], [1.32, 7.07, 22.61], [2.22, 0.34, 22.6], [2.27, 0.34, 19.45], [1.24, 7.07, 19.55], [3.19, 3.21, 28.63], [4.16, 6.1, 28.91], [4.16, 6.09, 25.72], [3.2, 3.21, 25.64], [3.2, 3.21, 22.58], [4.17, 6.08, 22.6], [4.13, 6.07, 19.44], [3.2, 3.21, 19.57], [7.04, 5.14, 28.63], [8.0, 8.02, 28.91], [8.0, 8.02, 25.72], [7.04, 5.14, 25.64], [7.05, 5.09, 22.61], [8.0, 8.02, 22.75], [8.0, 8.02, 19.85], [7.06, 5.17, 19.55], [8.96, 1.29, 28.63], [0.31, 4.17, 28.91], [0.31, 4.17, 25.72], [8.96, 1.29, 25.64], [8.95, 1.33, 22.62], [0.33, 4.19, 22.6], [0.34, 4.14, 19.45], [8.95, 1.25, 19.55], [5.12, 8.98, 28.63], [6.08, 2.25, 28.91], [6.08, 2.25, 25.72], [5.12, 8.98, 25.64], [5.08, 8.97, 22.61], [6.07, 2.24, 22.6], [6.06, 2.28, 19.44], [5.16, 8.96, 19.55]], "largest_force_eV_per_A": 0.062}, "notes_on_the_results": {"warnings": ["ErSb has few states at its Fermi level, which its faces, strain or doping can therefore move, and it's calculated without spin–orbit coupling."]}, "run_times": ["structure search with the learned potential PET-MAD and D3 (121 atoms): 99 s on 16 vCPUs (Intel Xeon).", "r²SCAN+rVV10 relaxation of a slab in our DFT code, 3 runs (40 to 121 atoms): 48 to 362 s each on 16 vCPUs (Intel Xeon).", "r²SCAN+rVV10 single point of a slab in our DFT code (121 atoms): 269 s on 60 vCPUs (AMD EPYC).", "r²SCAN+rVV10 single point of a slab in our DFT code, 2 runs (40 to 81 atoms): 110 to 214 s each on 16 vCPUs (Intel Xeon)."]}